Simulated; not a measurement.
{"formula": "In2CrSbO8", "space_group": "Cmmm", "property": "magnetic ground state among collinear orders", "method": {"name": "r²SCAN+U (U = 1 eV on Cr)", "program": "dft", "known_error": "On oxides and halides with a U in our tests, it told rightly whether a magnet has a net moment or is an antiferromagnet in 158 of 184, missed measured ordered moments by 0.3 μB on average, and gave an order to 10 of 11 that really have none. Its competing phases and elements may have used one too. Put on one zero, their energies agreed within 0.13 meV per atom in nine of ten, but about one magnetic run in fifty ended in another state."}, "notes": ["The moments are spins alone, and a site's is that within a sphere whose radius is about 0.4 of its atom's shortest bond.", "A label such as O1 counts that element's sites, in the structure's order.", "The values with spin–orbit coupling rest on a further run, with no atom moved and the spins started along c. All the others leave it out."], "caution": "Some of these results are doubtful; see the notes after them.", "values": {"magnetic_order": "antiferromagnetic", "kind_of_order_is_decided_in_this_method": false, "net_moment_μB_per_formula_unit": 0.0, "site_moments_μB": {"Cr": [1.08, -1.08], "O1": [0.12, -0.12]}, "with_spin_orbit": {"sizes_of_spin_moments_μB": {"Cr": 1.08}}, "without_it_on_the_same_k_points": {"sizes_of_spin_moments_μB": {"Cr": 1.08}}, "list_of_orders": [{"order": "the ground state's order (spins opposed in none of the Cr–Cr pairs at 4.73 Å and all at 6.26 Å)", "energy_meV_per_magnetic_atom": -0.9}, {"order": "parallel spins", "energy_meV_per_magnetic_atom": 0}, {"order": "spins opposed in half of the Cr–Cr pairs at 4.73 Å and all at 6.26 Å", "energy_meV_per_magnetic_atom": 0.4}, {"order": "spins opposed in half of the Cr–Cr pairs at 4.73 Å and none at 6.26 Å", "energy_meV_per_magnetic_atom": 1.0}, {"order": "spins opposed in all of the Cr–Cr pairs at 4.73 Å and all at 6.26 Å", "energy_meV_per_magnetic_atom": 1.1}]}, "structure": {"cell": {"a": 6.588, "b": 6.792, "c": 6.256}, "sites": [["In", "4k", 0, 0, 0.2456], ["Cr", "2b", 0.5, 0, 0], ["Sb", "2c", 0.5, 0, 0.5], ["O", "4g", 0.229, 0, 0], ["O", "4h", 0.2069, 0, 0.5], ["O", "8n", 0, 0.3187, 0.2413]], "relaxed_in": "r²SCAN+U (U = 1 eV on Cr)", "starting_structure": "a calculated one from the Alexandria database"}, "ground_state": {"method": "r²SCAN+U", "program": "dft", "energy_above_hull_meV_per_atom": 103}, "notes_on_the_results": {"notes": ["By their coarse meshes of k-points, the list's energies can be several meV off.", "The magnetic order is undecided, since the lowest states are too close to rank with confidence. One of them has a net moment of 1.0 μB per formula unit, and the values are for another. Spins are parallel out to 4.73 Å, and opposed in all of the Cr–Cr pairs at 6.26 Å and in none at 6.59 Å. The spins form alternating (001) layers, 6.3 Å apart.", "This is the lowest state found from 11 collinear starts. The list's distances and energies, per Cr, are from rougher runs with fewer k-points, on the structure relaxed from parallel spins. With the full k-points, and relaxed only where that promised a gain, this state lies 0.9 meV per Cr below parallel spins. Relaxing this order promised next to no gain, so its structure is the one to which the parallel start relaxed. The gap depends on the order: in r²SCAN+U and on the same k-points, another state, with a net moment of 1.0 μB per formula unit, has a gap that is 0.26 eV narrower. The list leaves out further states, from +1.9 up.", "The electrons with a U may settle in several states, and this is the lowest that a search found in this cell.", "In our tests on oxides of tetravalent or pentavalent Cr, so narrow a gap in r²SCAN with a U was typically a quarter of HSE06's. So it may be several times too narrow, though the only one that we could set against measurement was too wide."]}}